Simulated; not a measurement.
{"formula": "Bi2FeTiO6", "space_group": "P2_1/c", "property": "refractive index and optical absorption", "method": {"name": "r²SCAN+U by independent particles, moved to HSE06's gap, without excitons, local fields, phonons or spin–orbit coupling", "program": "dft", "known_error": "We have no test on magnets, and in our tests on 54 other crystals with direct gaps over 1.2 eV, it missed the refractive index measured below the gap by 3% on average."}, "notes": ["In a magnet one shift for all transitions is crude, and those within an ion's own shell, which colour many such crystals, are missing. If p, d or f levels of Bi form a band edge, spin–orbit coupling mixes them, which can brighten a weak or forbidden transition, though not one that parity forbids, and can shrink the spread between polarisations.", "The onsets share the error of HSE06's gap. In our tests on 44 magnetic insulators of 3d metals, HSE06 missed the measured gap, mostly an edge of absorption, by 0.7 eV on average, and was usually too wide.", "The remaining notes are on the crystal's structure and ground state.", "In our tests on oxides, the gap in r²SCAN with a U missed measured ones by 0.5 eV on average, and was about as often too wide as too narrow.", "With spin–orbit coupling a gap in r²SCAN+U is usually too narrow, so it needn't be nearer the real one than the gap without.", "r²SCAN+U can choose the wrong magnetic order, or give one to a crystal that really has none."], "caution": "Some of these results are doubtful; see the notes after them.", "values": {"refractive_index_at_long_wavelengths": 2.56, "electronic_permittivity": 6.56, "refractive_index_at_589_nm": 2.73, "refractive_index_at_589_nm_by_polarisation": {"perpendicular to the ab plane": 2.69, "along b": 2.72, "along a": 2.77}, "birefringence_at_long_wavelengths": 0.056, "birefringence_at_589_nm": 0.086, "abbe_number": null, "onset_of_direct_absorption_at_1_per_μm_eV": 2.63, "onset_above_band_gap_eV": 0.3, "onset_of_direct_absorption_at_10_per_μm_eV": 3.61, "direct_absorption_at_589_nm_per_μm": 0, "efficiency_of_an_ideal_solar_cell_0.5_μm_thick_by_direct_absorption_percent": 8.9}, "structure": {"cell": {"a": 5.467, "b": 5.851, "c": 9.366, "beta": 124.51}, "sites": [["Bi", "4e", 0.2382, 0.05, 0.7492], ["Fe", "2a", 0, 0, 0], ["Ti", "2d", 0.5, 0, 0.5], ["O", "4e", 0.1523, 0.1741, 0.4541], ["O", "4e", 0.2782, 0.7103, 0.4481], ["O", "4e", 0.361, 0.0338, 0.2535]], "relaxed_in": "r²SCAN+U (U = 2.5 eV on Fe and 1.4 eV on Ti)", "starting_structure": "a calculated one from the Alexandria database"}, "ground_state": {"method": "r²SCAN+U", "program": "dft", "energy_above_hull_meV_per_atom": 49, "magnetic_order": "antiferromagnetic"}, "notes_on_the_results": {"notes": ["Every transition is moved up by 0.48 eV, which makes the least direct gap 2.36 eV, as in HSE06. The band gap in HSE06 is 2.33 eV, and without phonons nothing is absorbed between the two.", "The transition across r²SCAN+U's least direct gap is weak: its Kane energy 2|p|²/m is 0.02 eV, as a mean over polarisations. The first transition at that point whose mean Kane energy is 1 eV or more lies 1.30 eV higher.", "Some polarisation reaches 1 per μm at 2.60 eV, and at 2.77 eV all of them do, a spread of 0.17 eV. The first polarisation lies at 6° from b and the last nearly perpendicular to the ab plane, 87° apart.", "Up to 9 eV, the mean ε₂, smoothed by 0.1 eV, has peaks of 0.93 at 2.9 eV and 9.0 at 5.6 eV.", "The mean index rises by 0.1844 from 656 to 486 nm, for an Abbe number of 9.4, which doesn't count, since the crystal absorbs at or near those wavelengths.", "Sunlight (AM1.5G) offers 8.6 mA/cm² above the band gap of 2.33 eV, of which a film 500 nm thick on a mirror, with no reflection at its front, absorbs 4.8. With only the radiative loss of a perfect absorber with that gap, a film's efficiency would be 8.9%.", "Spin–orbit coupling, which is left out, narrows the band gap by an estimated 0.32 eV, and may move the onsets by as much. The absorption at 589 nm could then be much stronger. A solar cell's efficiency could be far from this one.", "The remaining notes are on the crystal's structure and ground state.", "Another structure of this formula, one from the Materials Project in space group P1, lies 10 meV per atom below the crystal.", "The ground state's band edges weren't searched for again with spin–orbit coupling, so its gap with that may be too wide."]}, "run_times": {"this_property": ["HSE06 single point, 2 runs (40 atoms, 16 k-points, spin-polarised): 2.8 to 3.4 min each on 32 vCPUs (Intel Xeon).", "PBEsol+U single point, 2 runs (40 atoms, 9 k-points, spin-polarised): 35 to 39 s each on 4 vCPUs (Intel Xeon).", "PBEsol+U search for the lowest filling of the orbitals (40 atoms, 9 k-points, spin-polarised, light settings): 2.0 min on 4 vCPUs (Intel Xeon).", "r²SCAN+U single point with independent-particle optics (40 atoms, 96 k-points, 338 bands, k·p interpolation between the k-points, spin-polarised): 10 min on 16 vCPUs (Intel Xeon).", "r²SCAN+U single point with independent-particle optics (40 atoms, 96 k-points, 1 k-point for the optics, 95 empty bands, spin-polarised): 9.4 min on 16 vCPUs (Intel Xeon).", "Together these used 8.8 vCPU-hours."]}}